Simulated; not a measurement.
{"formula": "ScCoSn", "space_group": "Cmcm", "property": "magnetocrystalline anisotropy and orbital moments", "method": {"name": "r²SCAN with spin–orbit coupling, in the projected form, by second variation, summed by tetrahedra", "program": "dft", "known_error": "On 20 ferromagnetic metals in our tests, given their measured structures and orders, it had the measured easy direction for 16 and the anisotropy constant within a factor of two for 10, but another order can reverse its sign. r²SCAN has no unique form for spins that can tilt. On 60 random magnets with small cells, in the DFT code but with smearing, older PAW data and coarser k-meshes, the spin–orbit part in its multicollinear form, which we trust less, differed from the projected form's by a median of 21%, and had the other sign for 6. In the projected form, second variation came within 10% of self-consistent runs for 56 of the 58 of those that had both."}, "notes": ["The anisotropy is for 0 K, and includes the dipolar energy. We haven't tested the orbital moments against measurements.", "The remaining notes are on the crystal's structure and ground state.", "r²SCAN puts the magnetic metals Cr, Fe and Co too low in energy beside many of their compounds, so one that has been made can seem unstable, most of all where that element is among its competing phases.", "r²SCAN can give a metal moments that are too large, or that the real one lacks, and can choose the wrong order."], "caution": "The crystal's structure or ground state is in some doubt; see the notes after the results.", "structure": {"cell": {"a": 4.263, "b": 11.609, "c": 4.339}, "sites": [["Sc", "4c", 0, 0.108, 0.25], ["Co", "4c", 0, 0.7543, 0.25], ["Sn", "4c", 0, 0.3822, 0.25]], "relaxed_in": "r²SCAN", "starting_structure": "a calculated one from the Alexandria database"}, "values": {"anisotropy_constant_MJ_per_m3": 0.13, "anisotropy_energy_meV_per_magnetic_atom": 0.044, "easy_axis": "c", "hard_axis": "a", "direction_is_clear_of_the_k_point_error": true, "orbital_moments_μB": {"spins along c": {"Sc": -0.008, "Co": 0.061}, "spins along b": {"Sc": -0.008, "Co": 0.058}}}, "ground_state": {"method": "r²SCAN", "program": "dft", "energy_above_hull_meV_per_atom": 57, "magnetic_order": "antiferromagnetic"}, "notes_on_the_results": {"notes": ["In the calculated order, spins are parallel out to 6.08 Å, and opposed in all of the Co–Co pairs at 6.10 Å and in all at 6.18 Å. The real crystal's pattern can be another.", "Spin–orbit coupling is added to the collinear state by second variation. In r²SCAN the spin moments within atomic spheres are Sc ±0.14, Co ±1.30 μB.", "The easiest direction is c. Spins along b cost 0.044 meV per magnetic atom more, and along a, the hardest, 0.234. The barrier between the first two is K = 0.130 MJ/m³, to within about 0.030 from the k-points and how they are summed.", "In meV per magnetic atom, the energy along b less that along c is made of +0.0261 from spin–orbit coupling in second variation with smearing, +0.0027 from removing the smearing and +0.0148 from the dipolar fields between the atoms (without a sample's shape). Half the change in each element's spin–orbit energy is Sc −0.0066, Co +0.0038, Sn +0.0250. That splits what two elements cause together equally between them, and would add up to the first part if second order were exact.", "Orbital moments are means over a site's atoms, projected on orthogonalised (Löwdin) atomic orbitals, in second variation, and positive where parallel to the atom's spin.", "The dipolar part is summed over the spin density of the run without spin–orbit coupling. It leaves out each atom's field on itself, taking an atom to be all the points that lie nearest to it. With touching spheres as the atoms, it would be +0.0146 meV per magnetic atom, in place of +0.0148.", "In its projected form, r²SCAN sees the spin density only along the direction that is being tested, so a tilt of the spins away from that direction has no exchange field.", "The finest k-mesh has 1,728 points. The directions' energies are summed on it by tetrahedra, which have no smearing but converge more slowly with the k-mesh. The density, the spin and orbital moments and the elements' shares have a Gaussian smearing of 0.1 eV. The PAW data and the cutoff, of 561 eV, are the defaults of the DFT code.", "The remaining notes are on the crystal's structure and ground state.", "Another structure of this formula, one from the Materials Project in space group Pnma, lies 35 meV per atom below the crystal."]}, "run_times": {"this_property": ["r²SCAN single point (12 atoms, 216 k-points, spin-polarised): 12 s on 8 vCPUs (AMD EPYC).", "NumPy and SciPy, dipolar sum over the spin density: 3 s on 8 vCPUs (AMD EPYC).", "r²SCAN single point with force-theorem magnetic anisotropy, continued from the converged state (12 atoms, 216 k-points, 1,728-point k-mesh for the non-self-consistent bands, spin-polarised): 2.5 min on 8 vCPUs (AMD EPYC).", "Together these used 22 vCPU-minutes."]}}